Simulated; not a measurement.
{"formula": "CsAs3O8", "space_group": "C2/c", "property": "effective masses", "method": {"name": "r²SCAN without spin–orbit coupling or phonons, as the bare bands' conductivity masses, averaged over each edge's carriers at 300 K", "program": "The DFT code and BoltzTraP2 26.3.1", "known_error": "We have no test on bands as narrow as its holes', whose masses depend strongly on the functional, and whose real carriers often hop as small polarons, while in our tests the electrons' masses of 12 semiconductors were 8% off HSE06's."}, "notes": ["A carrier's mass is the harmonic mean over directions.", "The distance to the next band is the least at one k-point, among the states within 0.1 eV of the edge.", "The remaining notes are on the crystal's structure and ground state.", "The gap in r²SCAN is typically 20 to 30% too narrow, by our tests."], "structure": {"cell": {"a": 8.566, "b": 11.747, "c": 7.625, "beta": 112.7}, "sites": [["Cs", "4e", 0, 0.0763, 0.25], ["As", "4e", 0, 0.4311, 0.25], ["As", "8f", 0.1222, 0.3267, 0.9284], ["O", "8f", 0.1038, 0.3244, 0.68], ["O", "8f", 0.1131, 0.3417, 0.1707], ["O", "8f", 0.1403, 0.4896, 0.9272], ["O", "8f", 0.1504, 0.1734, 0.9702]], "relaxed_in": "r²SCAN", "starting_structure": "a measured one from the Crystallography Open Database"}, "values": {"electron_mass_mₑ": 0.52, "electron_masses_by_direction_mₑ": {"at 2° from c": 0.47, "along b": 0.48, "at 2° from the normal to the bc plane": 0.63}, "electron_density_of_states_mass_mₑ": 0.51, "effective_density_of_conduction_states_at_300_K_per_cm3": 9.1e+18, "conduction_bottom_at": "Γ", "distance_to_the_next_conduction_band_eV": 1.88, "hole_mass_mₑ": 3.3, "hole_masses_by_direction_mₑ": {"at 9° from [10−1]": 2.0, "along b": 4.6, "at 2° from [101]": 5.4}, "hole_density_of_states_mass_mₑ": 3.3, "effective_density_of_valence_states_at_300_K_per_cm3": 1.5e+20, "valence_top_at": "Γ", "distance_to_the_next_valence_band_eV": 0.23}, "ground_state": {"method": "r²SCAN", "program": "dft", "energy_above_hull_meV_per_atom": 0, "magnetic_order": "none"}, "run_times": {"this_property": ["r²SCAN single point with band energies, 5 runs (24 atoms, 30 k-points): from 10 s (bands at 44 k-points) to 43 s (bands at 320 k-points) on 16 vCPUs (AMD EPYC), summing to 2.4 min.", "BoltzTraP2, band interpolation and Boltzmann transport (24 atoms, 5 bands, 467 irreducible k-points): 4 s on 4 vCPUs (Intel Xeon).", "Together these used 39 vCPU-minutes."]}}